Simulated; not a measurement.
{"formula": "Mo3Pd2N", "space_group": "P4_132", "property": "optical response and colour of a metal", "method": {"name": "r²SCAN", "program": "dft", "known_error": "In our tests on 21 metals, its reflectance near 633 nm missed the measured one by 4 percentage points in the median, but by 19 to 28 in copper, TiN and AuAl₂, and in an earlier test by 38 in VN."}, "notes": ["The spectrum is that of independent particles, without local fields or spin–orbit coupling. The free electrons' damping isn't calculated, but taken as 0.1 eV. The transitions between bands are smeared by 0.1 eV, and their lifetimes, which would smooth peaks and dips, are left out.", "A reflectance is a flat surface's at normal incidence, and the colour is that of its mirror reflection in daylight. They and ε are means over polarisations. The film is free-standing and has that mean ε, and the sunlight is AM1.5G. The sphere is far smaller than the wavelength, and a value for a range is a mean over photon energy.", "The lowest plasmon is taken as the first energy at which ε₁ rises through zero with an ε₂ under 2, or under 5 if that zero is sharp. The strongest peak of energy loss can lie far higher. Over 8 eV ε₁ often grazes zero, so the plasmon can be many eV wide, and another zero could have counted. Its energy hasn't been tested against measurement."], "structure": {"cell": {"a": 6.823}, "sites": [["Mo", "12d", 0.125, 0.2019, 0.4519], ["Pd", "8c", 0.0601, 0.0601, 0.0601], ["N", "4a", 0.375, 0.375, 0.375]], "relaxed_in": "r²SCAN", "starting_structure": "a measured one from the Crystallography Open Database"}, "values": {"unscreened_plasma_energy_of_free_electrons_eV": 1.48, "lowest_plasmon_eV": 11.6, "interband_onset_eV": null, "reflectance_percent": {"450 nm": 64, "550 nm": 65, "633 nm": 67, "650 nm": 67}, "permittivity_at_633_nm": {"ε1": -3.3, "ε2": 44}, "interband_ε2": {"0.5 eV": 127, "0.75 eV": 68, "1 eV": 71, "1.25 eV": 55, "1.5 eV": 47, "2 eV": 43, "3 eV": 24, "5 eV": 10}, "plasmonic_quality_−ε1/ε2_at_633_nm": 0.07, "colour_CIELAB": {"L*": 85, "a*": 1, "b*": 1, "C*": 1}, "sunlight_absorbed_by_an_opaque_piece_percent": 34, "daylight_through_a_10_nm_film_percent": 11, "absorption_of_a_small_sphere_in_water_um2_per_um3": {"400 to 700 nm": 8.3, "700 to 1350 nm": 2.7}, "mean_interband_ε2_from_800_to_2500_nm": 67}, "ground_state": {"method": "r²SCAN", "program": "dft", "energy_above_hull_meV_per_atom": 0, "magnetic_order": "none"}, "notes_on_the_results": {"notes": ["With the transitions between bands, the lowest plasmon lies at 11.60 eV, where the mean ε₁ rises through zero and ε₂, with the free electrons' part, is 1.9.", "The mean ε₂ of the transitions between bands is already over 1 at 0.3 eV, the lowest energy that is looked at, so no onset is given. A clear window, in which it stays under 1 just above the plasmon, is looked for only where the plasmon lies under 5 eV.", "The absorption of a small sphere of it in water has no strong, clear peak between 0.5 and 5 eV, but rises to 53 μm² per μm³ by 5 eV. The sphere's plasmon needs ε₁ near −3.5 and a small ε₂."]}, "run_times": {"this_property": ["r²SCAN single point with independent-particle optics (24 atoms, 256 k-points, 200 empty bands): 62 s on one H100 GPU."]}}